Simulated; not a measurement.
{"formula": "CsZr2(AsO4)3", "space_group": "R-3c", "property": "band gap", "method": {"name": "HSE06, without phonons or spin–orbit coupling, but for the values that name the coupling", "program": "dft"}, "structure": {"cell": {"a": 8.919, "c": 25.865}, "sites": [["Cs", "6b", 0, 0, 0], ["Zr", "12c", 0, 0, 0.1513], ["As", "18e", 0.2765, 0, 0.25], ["O", "36f", 0.0314, 0.1998, 0.8966], ["O", "36f", 0.0738, 0.2135, 0.1997]], "relaxed_in": "r²SCAN", "starting_structure": "a calculated one from the Materials Cloud three-dimensional crystals database, as copied in the data set Massive Atomic Diversity"}, "values": {"band_gap_eV": 6.62, "gap_type": "direct", "valence_top_at": "Γ", "conduction_bottom_at": "Γ", "least_direct_gap_eV": 6.62, "band_gap_with_spin_orbit_eV": 6.61}, "ground_state": {"method": "r²SCAN", "program": "dft", "energy_above_hull_meV_per_atom": 0, "band_gap_eV": 5.39, "magnetic_order": "none"}, "notes_on_the_results": {"notes": ["The gap with spin–orbit coupling is HSE06's, less the 0.01 eV that the coupling takes from the gap in r²SCAN on this structure."], "on_the_method": {"known_error": "In our tests on 19 crystals other than halides to which it gave over 6 eV, HSE06 missed the measured gap, mostly an edge of absorption, by 0.65 eV on average, and was usually too narrow."}}, "run_times": {"this_property": ["HSE06 single point with band energies (36 atoms, 16 k-points, bands at 4 k-points): 69 s on 16 vCPUs (AMD EPYC).", "r²SCAN+SOC single point with band energies (36 atoms, 16 k-points, with a search for the band edges over many further k-points): 17 s on 16 vCPUs (AMD EPYC).", "Together these used 23 vCPU-minutes.", "Of these, the runs added for a study of the band edges with spin–orbit coupling (methods run: r²SCAN+SOC) used 4.5 vCPU-minutes.", "A calculation may also rest on runs that weren't added for it."]}}